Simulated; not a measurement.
{"defect": "a dangling bond on Ge, backed by three Si", "passivant": "Cl", "place": "0.6 Å into the Si₀.₇₅Ge₀.₂₅ from interface 2, relaxed Si₀.₇₅Ge₀.₂₅(001) under SiO₂", "stack": "SiO₂ on relaxed Si₀.₇₅Ge₀.₂₅(001)", "series": ["one dangling bond's passivants (at H109, a dangling bond on Ge, backed by three Si) in a stack of SiO₂ on relaxed Si₀.₇₅Ge₀.₂₅(001), by the passivant", "Cl on the dangling bonds in a stack of SiO₂ on relaxed Si₀.₇₅Ge₀.₂₅(001)", "Cl, at the dangling bond that H109 leaves in a stack of SiO₂ on relaxed Si₀.₇₅Ge₀.₂₅(001), and in stacks of the same bonding, by the channel's share of Ge"], "model": "The clean cell has 212 atoms and is 11.0 × 11.0 Å in the plane. It repeats 18 Å of Si₀.₇₅Ge₀.₂₅ and 12 Å of amorphous SiO₂, with no vacuum. In the plane the Si₀.₇₅Ge₀.₂₅ has r²SCAN's lattice constant (a = 5.495 Å). The alloy is ordered, but its atoms that bond to the film's anions are all Si, and those that bear H are Ge. Its band edges are those of a 16-atom cell of another order, which in r²SCAN lay within 0.06 eV (about 10% of the gap) of the mean of six random 64-atom ones. The film is one small, fully bonded network of about 2.3 g/cm³, which stands in for the glass. The channel's atoms with one, two and three bonds to O number 5, 2 and 1 at interface 1, and 4, 3 and 2 at interface 2. The cell has the bonds of a model of SiO₂ on relaxed Si₀.₅Ge₀.₅(001). That is one of 48 networks that were annealed by switching bonds under a model of springs, with four H atoms on chosen sorts of site. The learned potential PET-MAD relaxed the lowest, and r²SCAN chose among eight for a low energy, a clean gap, a small field in the channel and a usual density. The cell was aged until 47 anneals and pushes with PET-MAD proposed nothing that r²SCAN put 0.01 eV lower. r²SCAN then relaxed its atoms and its period. A real interface has many local structures, and this is only one. The alloy's order has two planes of pure Si and two of half Ge in turn, which a trend with depth will follow.", "method": "Plane-wave PAW DFT in our DFT code, with waves that fade out about a cutoff of 510 eV and end at 561, the one k-point (¼, ¼, ¼) and 0.01 eV of Gaussian smearing. The meta-GGA r²SCAN and the screened hybrid HSE06 each relaxed all the atoms, at a fixed lattice. The learned potential PET-MAD, which knows no charge, relaxed 10 starts of the bare defect and 40 with the passivant, and proposed their forms. Rough neutral single points, and then the relaxed states' orbitals, suggested which charges could be stable with the Fermi level between about -1.6 and 2.6 eV on HSE06's scale below. No charge past ±4 was tried, nor past ±2 in a cell that differs from the clean one only by an O atom or an added H. r²SCAN relaxed the likeliest forms, and any that were built by rule, with the charge +1, 0 or −1 when bare and +2, +1 or 0 with the passivant. In each charge that the passivated one held, it also relaxed any new form among the lowest two that another learned potential found from those forms and 32 or more distortions. For the passivated defect that search had two rounds, whose starts and forms are counted together, repeats included. The second had more and other distortions, and handed up to twice as many forms to r²SCAN. HSE06 relaxed the lowest of them, and further starts. Each charge's lowest state was then solved again with a free spin and a search for lower electronic states. A charge counts only if it stays at the defect, and its periodic images are removed by this study's own solution of Komsa and Pasquarello's model for layered dielectrics. The single points are only of the charges that HSE06 holds. So small a cell can't show a shallow level. A layer's band edges are calculated apart, in the same functional on a k-mesh, and lined up by the potential at its inner atoms. They are the bulk material's, and lack a thin layer's confinement, though a monolayer's are those of the lone sheet. A crystal's have r²SCAN's shift from spin–orbit coupling, which nothing else has, and a glass's lie in the tails of its bands. No energy has vibrations or temperature.", "known_errors": "Against 10 measured activation energies of H₂'s reaction with dangling bonds and of the H's loss, with zero-point terms, HSE06 was 0.35 eV off on average (16% of their size). That missed our marks, but beat predicting no change between like cases. The others' mean misses were: HISS 0.36 eV (17%), r²SCAN 0.39 eV (18%). At the Si and Ge of a channel, its barriers counted from H₂ in the gas were on average 0.33 eV too low (21%), and its energies to free an H atom 0.48 eV too high (18%). Some of the measured barriers count from H₂ dissolved in the oxide, which could move that first error by 0.1 eV (6%) either way. Those are all in Si, SiGe, SiC or SiO₂, and no other material's, passivant's or step's energy was checked. r²SCAN's anharmonic X–H stretches were on average 2.6% from 12 measured ones, some of them on free surfaces. That failed our check, as it did no better between like cases than predicting no change. Against 10 measured levels of dangling bonds at Si and SiC under SiO₂, HSE06 was 0.58 eV off on average (28% of the gap). That failed our check, as it did no better between like cases than predicting no change. On Si its +1/0 levels were on average 0.31 eV too low (28%), and its 0/−1 levels 0.13 eV too high (12%). On SiC those of a C adatom over a second-layer C, which may not be the measured centre, were 2.01 eV too high (62%). Against 46 measured levels of main-group defects in bulk crystals, placed in the middle of such stacks' channels, HSE06 gave a value for 43, and was 0.13 eV off on average (7% of the gap). That missed our marks, but beat predicting no change between like cases. Against 24 measured levels of transition metals placed likewise, HSE06 was 0.18 eV off on average (13% of the gap). That passed our check. Against 9 measured levels in insulators, which are less surely assigned, HSE06 gave a value for 7, and was 0.54 eV off on average (8% of the insulator's calculated gap), mostly too low. That missed our marks, but beat predicting no change between like cases. Against 36 measured valence offsets at insulators, HSE06 was 0.73 eV off on average (36% of their size), mostly too low. That missed our marks, but beat predicting no change between like cases. HSE06's isotropic hyperfine couplings were a median of 22% from 9 measured ones. That missed our marks, but beat predicting no change between like cases. A 4×4 k-mesh moved r²SCAN's formation energies of seven defects by up to 0.03 eV (about 1%) in a stack on Si that is 12 Å wide, and a Si vacancy's by 0.18 eV (about 5%) in one of 11 Å. The search for forms had one round unless the method says two, and it can miss a lower one, above all in a glass. After one round, a harder search put some charge over 0.1 eV lower in r²SCAN in 18 of 70 random defects, by 0.55 eV on average (19% of those formation energies) and up to 1.3. After two, a third round did so in 8 of 50 others, by 0.47 eV on average (23% of those formation energies) and up to 1.0. A state with fewer than two unpaired electrons had our DFT code's light search for lower electronic states, and its standard one lowered none of 180 such states. In 139 defects, VASP's r²SCAN levels on the same structures differed by 0.02 eV on average (0.8% of the first layer's HSE06 gap). In 73 cases drawn at random, a wider search from another seed found a passivated form over 0.1 eV lower in r²SCAN for 21, by up to 3.44 eV (74% of its binding energy). In 69 cases, VASP's r²SCAN binding energy on the same structures differed by 0.03 eV on average (0.5%).", "notes": ["The stack was built round an H atom at this site, so a larger passivant may have less room than one that was there as the insulator grew.", "In each charge the search preferred forms in which the passivant stays as a cap on that atom. One with other bonds can be lower.", "At a level outside the gap of Si₀.₇₅Ge₀.₂₅, one of the two charges would in time give its carrier to those bands. It stays at the defect here, since this thin cell's gap is wider or its own atoms hold it."], "conventions": "Edges, levels and orbitals count from each functional's own valence edge of Si₀.₇₅Ge₀.₂₅, where that layer comes nearest to the bare defect. A built-in field makes that edge vary with depth, which moves any energy that changes the charge. A binding energy is what it takes to remove the passivant, and a reaction energy is negative where passivation gives energy off. An energy at an edge or at mid-gap has the Fermi level there in Si₀.₇₅Ge₀.₂₅, and each defect in its lowest held charge. Atoms keep their numbers in the clean stack, added ones follow those, and z runs across the layers. Each near atom is at its periodic image nearest the defect, so a bond may cross the cell's edge. An IAO charge is an atom's charge in our DFT code's intrinsic atomic orbitals.", "band_edges_eV": {"HSE06": {"Si₀.₇₅Ge₀.₂₅": {"valence": 0.0, "conduction": 1.01}, "amorphous SiO₂": {"valence": -4.04, "conduction": 3.44}}, "HISS": {"Si₀.₇₅Ge₀.₂₅": {"valence": 0.0, "conduction": 1.27}, "amorphous SiO₂": {"valence": -4.54, "conduction": 4.0}}, "TASK": {"Si₀.₇₅Ge₀.₂₅": {"valence": 0.0, "conduction": 0.94}, "amorphous SiO₂": {"valence": -3.8, "conduction": 4.7}}, "r²SCAN": {"Si₀.₇₅Ge₀.₂₅": {"valence": 0.0, "conduction": 0.67}, "amorphous SiO₂": {"valence": -3.42, "conduction": 2.95}}, "G₀W₀ from HSE06, in the bulk crystal, on HSE06's scale, with no like correction to the defect's levels": {"known_error": "G₀W₀'s edges aren't shown to be better than the hybrids'. It has no vertex terms or vibrations, its gap of Si is 1.41 eV, or 26% over the 1.12 measured at room temperature, and a start from r²SCAN made seven crystals' gaps 6 to 15% narrower.", "Si₀.₇₅Ge₀.₂₅": {"valence": -0.55, "conduction": 0.72}}}, "binding_energy_eV": {"against a free Cl atom": {"with both in charge 0": {"HSE06": 3.08, "HISS": 3.14, "r²SCAN": 3.25}, "at the valence edge": {"HSE06": 3.08, "HISS": 3.14, "r²SCAN": 3.25}, "at mid-gap": {"HSE06": 2.89, "HISS": 3.14, "r²SCAN": 2.98}, "at the conduction edge": {"HSE06": 2.39, "HISS": 2.5, "r²SCAN": 2.65}}}, "reaction_energy_at_mid-gap_eV": {"exchanging atoms with Cl₂ molecules": {"HSE06": -1.59, "HISS": -1.93, "r²SCAN": -1.69}, "from HCl, giving off 1/2 H₂": {"HSE06": -0.61, "HISS": -0.91, "r²SCAN": -0.72}}, "effect on the gap of Si₀.₇₅Ge₀.₂₅": {"bare, it has a deep level in the gap; with the passivant, it is neutral across the gap": ["HSE06", "HISS", "TASK", "r²SCAN"]}, "lowest_held_charges_as_the_Fermi_level_rises_through_that_gap": {"bare": {"HSE06": ["0", "−1"], "HISS": ["0", "−1"], "TASK": ["0", "−1"], "r²SCAN": ["0", "−1"]}, "passivated": {"HSE06": ["0"], "HISS": ["0"], "TASK": ["0"], "r²SCAN": ["0"]}}, "charge_transition_levels_eV": {"bare": {"+1/0": {"HSE06": -0.33, "HISS": -0.21, "TASK": -0.87, "r²SCAN": -0.61}, "0/−1": {"HSE06": 0.32, "HISS": 0.63, "TASK": 0.09, "r²SCAN": 0.06}}, "passivated": {"+2/0": {"r²SCAN": -1.15}}}, "agreement_of_the_functionals": {"spread_of_the_binding_energy_at_mid-gap": "0.25 eV, or 9% of HSE06's binding energy", "all_give_the_reaction_with_the_elements_one_sign": true}, "bare_at_mid-gap_in_HSE06": [{"charge": "−1", "net_spin_moment_mu_B": 0, "atoms": [{"atom": "Ge3", "bonds_angstrom": {"Si108": 2.38, "Si12": 2.452, "Si11": 2.483}, "bond_angles_degrees": [87.2, 98.2, 98.4], "iao_charge": -0.33, "iao_charge_in_the_clean_stack": -0.04}], "largest_move_of_a_host_atom_angstrom": {"within 5 Å": 0.43, "beyond": 0.13}, "localised_orbitals": [{"eV": -0.13, "spin": "both", "filling": 1.0, "share_on_the_near_atoms": 0.65, "largest_shares": {"Ge3": 0.37, "Si12": 0.08, "Si11": 0.06}}], "included_correction_for_periodic_images_eV": 0.05}], "passivated_in_HSE06": [{"charge": "+2", "net_spin_moment_mu_B": 0, "atoms": [{"atom": "Cl213", "bonds_angstrom": {"Ge3": 2.178}, "iao_charge": -0.29}, {"atom": "Ge3", "bonds_angstrom": {"Cl213": 2.178, "Si108": 2.344, "Si12": 2.399, "Si11": 2.439}, "bond_angles_degrees": [95.6, 101.3, 109.4, 112.8, 117.7, 121.1], "iao_charge": 0.17, "iao_charge_in_the_clean_stack": -0.04}, {"atom": "Si4", "bonds_angstrom": {"O110": 1.591, "O191": 1.592, "Ge5": 2.427}, "bond_angles_degrees": [113.1, 122.1, 122.9], "iao_charge": 1.36, "iao_charge_in_the_clean_stack": 1.48}, {"atom": "O111", "bonds_angstrom": {"Si7": 1.658, "Si15": 1.676}, "bond_angles_degrees": [99.5], "iao_charge": -0.87, "iao_charge_in_the_clean_stack": -0.9}], "new_bonds_angstrom": {"Ge3–Cl213": 2.18, "Si7–O111": 1.66}, "broken_bonds_angstrom": {"Si4–O111": 3.41}, "largest_move_of_a_host_atom_angstrom": {"within 5 Å": 1.46, "beyond": 0.57}, "included_correction_for_periodic_images_eV": 0.13}, {"charge": "0", "net_spin_moment_mu_B": 0, "atoms": [{"atom": "Cl213", "bonds_angstrom": {"Ge3": 2.169}, "iao_charge": -0.28}, {"atom": "Ge3", "bonds_angstrom": {"Cl213": 2.169, "Si108": 2.305, "Si12": 2.378, "Si11": 2.441}, "bond_angles_degrees": [97.7, 101.1, 106.6, 111.2, 119.8, 121.7], "iao_charge": 0.16, "iao_charge_in_the_clean_stack": -0.04}], "new_bonds_angstrom": {"Ge3–Cl213": 2.17}, "largest_move_of_a_host_atom_angstrom": {"within 5 Å": 0.33, "beyond": 0.09}, "included_correction_for_periodic_images_eV": 0.0, "near_atoms_angstrom": {"Ge3": [-0.83, -0.42, 0.56], "Cl213": [0.83, 0.42, -0.56], "Si12": [0.43, -1.9, 1.93], "Si108": [-2.31, -1.26, -0.98], "Si11": [-2.3, 0.99, 1.91], "O200": [-1.88, 1.78, -1.85], "O110": [1.17, 3.39, 0.41], "O111": [3.16, 1.73, 0.43], "O211": [-1.91, -2.09, -2.31], "Si20": [1.77, -0.4, 3.18], "O163": [-2.91, -2.3, 0.08], "O172": [-3.46, -0.21, -1.42], "O177": [0.39, 2.13, -3.14], "Si15": [3.39, 0.72, 1.7], "O194": [2.36, -1.58, -2.85], "Si4": [2.62, 3.08, -0.27], "O191": [2.55, 2.91, -1.91], "Si118": [1.99, 2.31, -3.32], "O210": [2.7, 0.89, -3.67]}}], "higher_forms_with_the_passivant": {"charge +2": {"r²SCAN": [{"eV_higher": 0.81, "net_spin_moment_mu_B": 0, "new_bonds_angstrom": {"Ge3–Cl213": 2.2, "Si7–O111": 1.74, "Si16–O111": 1.75}, "broken_bonds_angstrom": {"Si4–O111": 5.12, "Si7–Si16": 3.18}}]}, "charge 0": {"r²SCAN": [{"eV_higher": 0.47, "net_spin_moment_mu_B": 0, "new_bonds_angstrom": {"Ge3–Cl213": 2.2, "Si4–Si15": 2.46, "Si7–O111": 1.62}, "broken_bonds_angstrom": {"Si4–O111": 3.05, "Si7–Si15": 2.97}}]}}, "charges_tried_and_not_held_with_the_passivant": {"HSE06": {"+1": "a hole lay in the stack's own filled states, wholly or in part"}, "r²SCAN": {"+1": "a hole lay in the stack's own filled states, wholly or in part"}}, "run_times": ["r²SCAN relaxation in our DFT code, 7 runs (211 to 212 atoms): 55 to 850 s each on 16 vCPUs (AMD EPYC, Intel Xeon).", "search of the defect's forms with the learned potential PET-MAD, 3 runs (211 to 212 atoms): 139 to 303 s each on 16 vCPUs (AMD EPYC).", "r²SCAN single point with a search for lower states in our DFT code, 4 runs (211 to 212 atoms): 92 to 369 s each on 16 vCPUs (AMD EPYC, AMD EPYC 9755, Intel Xeon).", "r²SCAN rough single points on the proposed forms in our DFT code, 3 runs (211 to 212 atoms): 41 to 98 s each on 16 vCPUs (AMD EPYC, AMD EPYC 9755, Intel Xeon 6975P-C).", "HSE06 relaxation in our DFT code, 4 runs (211 to 212 atoms): 227 to 1,265 s each on 16 vCPUs (AMD EPYC, Intel Xeon).", "HSE06 single point with a search for lower states in our DFT code (212 atoms): 30 s on one H200.", "HSE06 single point with a search for lower states in our DFT code, 3 runs (211 atoms): 533 to 1,572 s each on 32 vCPUs (AMD EPYC, Intel Xeon).", "HISS single point with a search for lower states in our DFT code, 5 runs (211 to 212 atoms): 45 to 74 s each on one H100.", "HISS single point with a search for lower states in our DFT code (212 atoms): 56 s on one H200.", "TASK single point with a search for lower states in our DFT code, 5 runs (211 to 212 atoms): 11 to 17 s each on one H100.", "TASK single point with a search for lower states in our DFT code (212 atoms): 88 s on 16 vCPUs (AMD EPYC).", "r²SCAN relaxation in our DFT code, 14 runs (212 atoms): 12 to 25 s each on one H100.", "relaxations with a learned potential, and not DFT, 3 runs (212 atoms): 5 to 12 s each on one shared H100.", "r²SCAN single point with a search for lower states in our DFT code, 2 runs (212 atoms): 11 to 16 s each on one H100.", "HSE06 relaxation in our DFT code, 3 runs (212 atoms): 19 to 44 s each on one H100.", "HSE06 single point with a search for lower states in our DFT code, 2 runs (212 atoms): 31 s each on one H100."]}